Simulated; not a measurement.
{"film": "amorphous InGaZnO₄ of low density (4.75 g/cm³)", "defect": "one added H", "method": "Plane-wave PAW DFT in VASP 6.6.1, with the potentials In_d, Ga_d_GW, Zn, O and H, at 450 eV, in a periodic amorphous cell of about 72 metal atoms, made self-consistent at the one k-point (¼, ¼, ¼). Each run begins with a rough one in PBEsol, which in a charged cell gives a BRMIX warning, as it starts from neutral atoms. Every run is a single point at a structure that r²SCAN relaxed in our DFT code, in a cell that a learned potential had quenched. A defect's structure is a minimum from a search about one site. It needn't be the lowest there, nor its charge the stable one. The cell has one defect for about 100 O, and a uniform background cancels any charge. Its O are matched to the perfect film's by the least movement, which also names any vacant site, and a distance from the defect is from the nearest of that site and its H. r²SCAN and LAK are meta-GGAs, and HSE06 is a screened hybrid. A quadrupole coupling, as NMR sees it, is C_Q = eQV_zz/h, where V_zz is the largest principal value in size of the electric field gradient at the nucleus, with the atoms at rest and no spin. η is that tensor's asymmetry, from 0 to 1, and near 1 the sign of C_Q means little. Q is 2.85783 for ²H, −25.58 for ¹⁷O, 772 for ¹¹⁵In, 107 for ⁷¹Ga and 122 for ⁶⁷Zn, in mb (Pyykkö, Mol. Phys. 116, 1328, 2018), the last good to 8%. The cores are frozen, so their polarisation is left out. The atoms described are any H, any hydroxyl's O, the nearest metal to any H on metal and, where electrons are trapped, the nearby metal or pair of metals whose spheres gain most s electrons in r²SCAN. Beside an H, those must also match the metals that hold the electrons in our DFT code. If that leaves no O or no metal, the most changed one is added, which is that within 4 Å whose 1s level the defect moves most, up or down. In, Ga and Zn count as bonded to O within 2.65, 2.35 and 2.5 Å, and to H within 2.45, 2.2 and 2.25, and H to O within 1.3.", "film's_making": "The film is modelled by 8 cubic, periodic and stoichiometric cells of 168 atoms, with no surface and no hydrogen of their own. A learned potential cooled each from a melt, at 10 K/ps from 1,900 to 700 K, in a swollen box that it then released, which left it less dense, with wider voids. r²SCAN relaxed the cells to zero pressure, though a cube keeps a shear stress of about 1 GPa, and aged them: it put a vacancy (neutral, and +2) or a proton at each O, or a hydride beside each metal atom, relaxed, undid that and relaxed again, and kept any form that was over 0.04 eV lower with no O–O or metal–metal bond. A wider search can still find lower ones. A sputtered or ALD film isn't made so, and its structure may differ.", "known_errors": "Against PySCF's r²SCAN with all electrons in 11 small molecules, the gradients at In, Ga and Zn were on average 10 to 12% too small with the usual potentials, and 2 to 4% with semicore ones, which free the next s and p shells. With either they were about 4% too small at O, and 3% too large at H. In four cells of amorphous InGaZnO₄, semicore potentials raised In's by 10%, Ga's by 9% and Zn's by 4%. No value here is corrected for that. In five defects' cells with the usual potentials, a cutoff of 600 eV or four k-points moved an element's in r²SCAN by under 1% on average. No larger cell was tried, and no second code has repeated a film.", "lab_check": "Against seven measured couplings of Zn, Ga and O in crystalline oxides and hydroxides, r²SCAN's median miss was 20%, which misses our bar of 15%, LAK's 20% and HSE06's 18%. r²SCAN's were 20 to 26% too small at three Ga, 43% at the one Zn, and up to 17% too large at three O. With semicore potentials, which we tried afterwards, its median miss was 18%. We found none at In or H, or in a film.", "series": "Quadrupole couplings: added H atoms in amorphous InGaZnO₄ of low density (4.75 g/cm³)", "cell": {"name": "cell 8, site 114", "atoms_with_no_defect": "In24 Ga24 Zn24 O96", "side_Å": 13.98, "film's_density_g/cm³": 4.75}, "charge": "−1", "hydrogen_is": "a hydroxyl", "atoms_within_4_Å_of_the_defect_or_described_below,_by_their_numbers_in_this_cell,_xyz_in_Å": "H 168: 0.00 0.00 0.00; O 109: -0.96 -0.32 0.09; O 165: 1.41 0.35 -0.53; Ga 27: -1.55 -0.38 -1.66; Zn 58: -1.10 -1.49 1.63; O 163: -0.53 1.01 -2.41; Ga 44: 1.24 0.55 -2.33; Ga 35: 2.77 -0.23 0.49; Zn 65: -0.74 2.69 -1.16; O 139: 0.02 2.98 0.52; O 111: 2.46 -1.74 1.54; O 114: -1.36 -2.10 -2.40; O 135: -0.37 -3.19 1.32; O 164: 1.54 -1.22 -2.96; O 90: -0.47 -1.09 3.41; Zn 63: 1.52 -3.30 1.00; O 93: -3.34 -0.17 -1.74; O 81: 3.27 1.13 1.66; In 4: -1.10 2.89 2.34; O 157: 0.77 2.00 3.34", "about_this_form": ["In r²SCAN this form's highest filled level lies over the conduction edge or within 0.3 eV of it, so in a larger cell the band may take its electrons.", "Its H is bonded as at charge +1, and metals nearby trap the two further electrons. Except in Ga-rich films with no In, such forms nearly always lie over their site's form at +1 in HSE06, even with the Fermi level at the conduction edge.", "The film doesn't go back once this defect is undone, so its changes include a lasting rearrangement."], "nuclei": [{"nucleus": "²H of atom 168", "is": "a hydroxyl's H", "neighbours_(and_how_many_O_each_metal_has)": "nearest O at 1.014 and 1.55 Å; its O has Ga at 1.85 Å (4 O), Zn at 1.93 Å (4 O)", "C_Q_MHz": {"r²SCAN": 0.161, "LAK": 0.158, "HSE06": 0.161}, "η": {"r²SCAN": 0.19, "LAK": 0.2, "HSE06": 0.19}}, {"nucleus": "¹⁷O of atom 109", "is": "a hydroxyl's O", "neighbours_(and_how_many_O_each_metal_has)": "Ga at 1.85 Å (4 O), Zn at 1.93 Å (4 O); H at 1.014 Å", "from_the_defect_Å": 1.01, "in_the_perfect_film": "Ga at 1.81 Å (4 O), Zn at 1.91 Å (4 O), In at 2.07 Å (5 O)", "moved_from_there_Å": 0.28, "in_the_perfect_film_in_r²SCAN": {"C_Q_MHz": 5.1, "η": 0.61}, "C_Q_MHz": {"r²SCAN": 5.94, "LAK": 5.71, "HSE06": 6.11}, "η": {"r²SCAN": 0.32, "LAK": 0.41, "HSE06": 0.31}}, {"nucleus": "¹¹⁵In of atom 4", "is": "a metal with a share of the trapped electrons", "neighbours": "O at 2.14, 2.30 and 2.44 Å; nearest metal Zn at 3.24 Å", "from_the_defect_Å": 3.88, "in_the_perfect_film": "O at 2.03, 2.07, 2.14, 2.18 and 2.26 Å; nearest metal Zn at 2.99 Å", "moved_from_there_Å": 2.59, "s_electrons_gained_in_r²SCAN": 0.34, "in_the_perfect_film_in_r²SCAN": {"C_Q_MHz": 224, "η": 0.78}, "C_Q_MHz": {"r²SCAN": -281, "LAK": -273, "HSE06": -303}, "η": {"r²SCAN": 0.74, "LAK": 0.73, "HSE06": 0.7}}], "other_atoms_within_4_Å": {"columns": "the atom (and its neighbours), its distance from the defect in Å, C_Q in MHz in the perfect film in r²SCAN, the same here in r²SCAN, LAK and HSE06, and η here in r²SCAN", "rows": ["O 165 (Ga2, was InGa2) 1.55 5.75 -5.09 -4.73 -5.30 0.77", "Ga 27 (4 O) 2.30 -14.0 -14.1 -14.0 -14.6 0.14", "Zn 58 (4 O) 2.47 31.4 18.1 18.1 18.4 0.27", "O 163 (Ga2Zn) 2.67 4.94 4.94 4.67 5.04 0.69", "Ga 44 (4 O) 2.70 -19.4 18.5 18.6 19.5 0.82", "Ga 35 (4 O) 2.82 -11.3 -12.3 -12.2 -12.8 0.89", "Zn 65 (4 O) 3.02 -21.2 -28.1 -28.1 -29.6 0.35", "O 139 (InZn2) 3.03 4.97 4.23 3.90 4.36 0.07", "O 111 (InGaZn) 3.39 5.37 5.44 5.05 5.60 0.23", "O 114 (InGa2) 3.47 5.19 5.31 4.82 5.56 0.41", "O 135 (GaZn2) 3.47 3.72 3.70 3.37 3.87 0.35", "O 164 (In2Ga) 3.55 5.48 5.27 4.79 5.50 0.60", "O 90 (GaZn2, was InGaZn2) 3.61 -4.11 3.04 2.79 3.13 0.72", "Zn 63 (4 O) 3.77 33.0 38.1 38.7 38.8 0.23", "O 93 (InGaZn) 3.77 5.99 6.14 5.70 6.35 0.16", "O 81 (Ga2Zn) 3.83 5.44 5.59 5.08 5.79 0.82", "O 157 (InGaZn) 3.97 5.22 5.01 4.68 5.18 0.66"]}, "run_times": ["r²SCAN ground state, with core levels and field gradients, in VASP, 2 runs (168 to 169 atoms): 868 to 944 s each on 16 vCPUs (AMD EPYC).", "LAK ground state, with core levels and field gradients, in VASP (169 atoms): 1,442 s on 16 vCPUs (AMD EPYC).", "HSE06 ground state, with core levels and field gradients, in VASP (169 atoms): 3,518 s on 16 vCPUs (AMD EPYC)."]}